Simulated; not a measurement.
{"fragment": "Mo(cyclo[CCHCHCHCH])", "formula": "MoC5H4", "covered_by": "Si*, 28 in the cell, or 20.7 a nm²", "face": "Mo₃Si(110)", "about": "Part of a network of reactions for the thermal atomic layer deposition of Mo3Si on itself. The slab was cut from the crystal at rev-vdW-DF2's lattice (a = 4.891 Å), and is 6.7 Å thick, with its lowest 44% of atoms held and Si outermost. In rev-vdW-DF2 it had the lowest surface energy of 15 endings of 5 low-index faces that aren't polar, each in its smallest cell, at chemical potentials midway between those of the film's equilibria with its two neighbouring solids. In rev-vdW-DF2's tests of this slab with Cl, CO and an adatom, a finer k-mesh than the energies' moved an energy of adsorption by up to 0.008 eV (0.5%), a wider cell (where the site was the same) by 0.005 eV (0.3%), and more held layers by 0.05 eV (3.1%), where the percentages are of those energies' mean size.", "method": "Plane-wave PAW DFT in our DFT code. rev-vdW-DF2 made the structures and vibrations, from starts that learned potentials proposed, and r²SCAN+rVV10, optB88-vdW and RPBE are single points on those structures. optB88-vdW is close kin to rev-vdW-DF2, so their agreement shows little. RPBE has no dispersion, so it binds large fragments too weakly, to the slab and to each other. A star marks what is adsorbed. Energies are electronic, with no zero-point energy unless they say so. PET-MAD ran with D3 dispersion. The slab is Mo48Si24, with its lowest 32 atoms held, in a cell of 1.35 nm² by 27.5 Å, with a dipole correction. Its k-mesh is 2×2 shifted for structures and 3×3 shifted for energies, which are extrapolated from a Gaussian smearing of 0.2 eV. Each energy had a search for lower electronic states. rev-vdW-DF2's also tested for a magnet, and the other methods have spin only where it found one. In a bond or a structure the slab's atoms are marked (s) and the layer's (l), and z is from the slab's highest atom under the layer alone. Atoms count as bonded within 1.22 times the sum of their covalent radii plus 0.1 Å, and hollows of different stacking aren't told apart. Wavenumbers are with the slab held still, so by the reduced mass the stretch of a bond to one of its atoms is too low, by up to about half where that atom is much the lighter. The layer is held still too, so the stretch of a heavy atom's bond to one of its light atoms can be several times too low. The layer serves as the surface. Its atoms stay near their places in the lowest arrangement found in which all touch the slab, and none of the slab's moves by over about 1.8 Å. Each energy is taken against that layer alone. Whatever the equation names is added to the whole layer. Whether such a layer would form, or last at a process's temperature, isn't tested here.", "the_layer_alone_in_rev-vdW-DF2": {"copies_by_their_bonds": {"Si to 2 Mo and 2 Si": 8, "Si to 1 Si": 8, "Si to 3 Mo and 3 Si": 4, "Si to 1 Mo": 4, "Si to 3 Mo and 1 Si": 4}, "contacts_of_bonding_length_between_copies": {"Si–Si": 60}}, "known_errors": ["Against 9 binding energies of H, O and small molecules on Ru, Rh and Ir, derived from measurements, the mean absolute error was 0.33 eV (29% of the mean size) in rev-vdW-DF2, 0.49 (43%) in r²SCAN+rVV10, 0.33 (29%) in optB88-vdW and 0.29 (25%) in RPBE. In rev-vdW-DF2, all of them were too strong. RPBE's error is mostly that of NH₃ and two alkanes, which it binds too weakly or not at all. In rev-vdW-DF2, 7 differences between them of over 0.2 eV (0.61 on average) were 25% off, and 100% had the right sign. So rev-vdW-DF2 missed our pass mark (0.2 eV and 25%, with differences under 50% off and 85% right in sign). Trends between faces are barely tested. No measured case had a halogen, a precursor or a large ligand, or was on Mo or a compound.", "In all 26 whole reactions that were checked against tabulated enthalpies (of metal halides, carbonyls and RuO₄), all four methods put the way from the gaseous precursor to the film too far uphill, by a mean 1.6 to 1.9 eV a molecule (47% to 57% of the mean size). Their spread doesn't show this error, and how it's shared among the steps is unknown.", "That check is of clean faces. Among spectators only two values were checked, water's binding among O on Ru and CO's barrier to burning among O on Rh (with 0.44 of a layer, against the measured 0.5), and the mean absolute error was 0.18 eV (20% of the mean size) in rev-vdW-DF2, 0.33 (37%) in r²SCAN+rVV10, 0.18 (21%) in optB88-vdW and 0.27 (30%) in RPBE. These are too few for a pass.", "A lower arrangement may exist. A fragment that is no step's reactant has seldom had such a start.", "Of 161 random states and tops on covered faces, a search twice as long from another seed found one lower by over 0.1 eV for 29 (18%), by 1.12 eV at most, and only a higher one for 25. It found one for 1 of the 2 that had none.", "In 14 random cases with no spin in the narrower cells, VASP's r²SCAN+rVV10 gave the saddles' heights over their two ends within 0.008 eV of this program's on average (1.0% of their mean size), and 0.04 eV at worst."], "search": "The learned potential PET-MAD relaxed 112 starts, and then 96 changes to the lowest. Another learned potential relaxed the lowest again, with more starts. DFT relaxed 5 of the proposed structures.", "reaction": "Mo(solid) + 5 CH4(g) → Mo(cyclo[CCHCHCHCH])* + 8 H2(g)", "its_energy_eV": {"covered": {"r²SCAN+rVV10": 4.14, "optB88-vdW": 2.97, "RPBE": 4.65, "signs": "agree"}, "clean": {"rev-vdW-DF2": 4.87, "r²SCAN+rVV10": 5.55, "optB88-vdW": 4.9, "RPBE": 6.22}}, "rise_from_the_clean_face_eV": {"r²SCAN+rVV10": -1.41, "optB88-vdW": -1.93, "RPBE": -1.57, "signs": "agree"}, "in_rev-vdW-DF2": {"bonded": "Mo to 6 Si; C to 1 Si", "bonded_on_the_clean_face": "Mo to 3 Mo and 3 Si; C to 1 Si", "bonds_to_the_slab_Å": {"Mo1–Si(l)": [2.45, 2.48, 2.56, 2.61, 2.72, 2.84], "C2–Si(l)": [1.9]}, "own_bonds_Å": {"Mo1–C2": 2.23, "Mo1–C3": 2.29, "C2–C3": 1.46, "Mo1–C5": 2.38, "C3–C5": 1.42, "Mo1–C7": 2.38, "C5–C7": 1.43, "Mo1–C9": 2.31, "C2–C9": 1.45, "C7–C9": 1.42}, "bader_charge_e": -0.42, "bader_charges_e": {"Mo1": 0.6, "C2": -0.77, "C3": -0.14, "C5": -0.12, "C7": -0.12, "C9": -0.13}, "work_function_eV": {"the_layer_alone": 4.52, "with_it": 3.98}, "structure_Å": "Mo1 0.00 0.00 3.78; C2 -0.87 -1.45 5.23; C3 0.58 -1.52 5.38; H4 1.20 -2.39 5.15; C5 1.05 -0.28 5.89; H6 2.08 -0.02 6.10; C7 -0.08 0.57 6.09; H8 -0.05 1.59 6.48; C9 -1.25 -0.14 5.71; H10 -2.27 0.24 5.76; Si(l) -2.36 -0.25 2.70; Si(l) 0.05 2.48 3.14; Si(l) 0.29 -2.28 2.33; Si(l) -1.74 -2.25 3.74; Si(l) -0.31 -0.04 1.35; Si(l) 2.08 0.33 2.46"}, "doubts": ["Some of these results are doubtful; see the notes after them."], "notes_on_the_results": {"doubts": ["Mo(cyclo[CCHCHCHCH])* moves distant atoms of the slab or the layer by up to 0.78 Å, so its energy may include a change of the face itself.", "In rev-vdW-DF2 3 of 5 starts of Mo(cyclo[CCHCHCHCH])* didn't stay as they were. The lowest of those moved an atom of the surface by 1.7 Å, 0.02 eV above the given state.", "The layer itself may not last. In rev-vdW-DF2 a structure of it in which a copy rose out of contact with the slab lay 0.97 eV lower, and was set aside."]}, "run_times": ["a search for a fragment's layers with the learned potential PET-MAD (104 atoms): 2,033 s on 16 vCPUs (AMD EPYC).", "anneals by molecular dynamics, and relaxations with a learned potential, and not DFT (100 atoms): 120 s on one shared H100.", "relaxations with a learned potential, and not DFT, 2 runs (100 to 110 atoms): 1 to 35 s each on one shared H100.", "rev-vdW-DF2 relaxation of a slab in our DFT code, 9 runs (100 to 110 atoms): 78 to 565 s each on 16 vCPUs (AMD EPYC, Intel Xeon).", "rev-vdW-DF2 single point on a slab in our DFT code, with a search for lower electronic states, 4 runs (100 to 110 atoms): 54 to 1,774 s each on 16 vCPUs (AMD EPYC, Intel Xeon).", "a search for a fragment's poses with the learned potential PET-MAD (110 atoms): 1,756 s on 16 vCPUs (Intel Xeon).", "r²SCAN+rVV10 single point on a slab in our DFT code, with a search for lower electronic states, 2 runs (100 to 110 atoms): 200 to 435 s each on 16 vCPUs (AMD EPYC, Intel Xeon).", "optB88-vdW single point on a slab in our DFT code, with a search for lower electronic states, 2 runs (100 to 110 atoms): 47 to 102 s each on 16 vCPUs (AMD EPYC, Intel Xeon).", "RPBE single point on a slab in our DFT code, with a search for lower electronic states, 2 runs (100 to 110 atoms): 55 to 122 s each on 16 vCPUs (AMD EPYC, Intel Xeon).", "rev-vdW-DF2 force constants of an adsorbate by finite differences in our DFT code, 2 runs (110 atoms): 1,079 to 1,223 s each on 16 vCPUs (Intel Xeon)."]}